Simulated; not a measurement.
{"formula": "BaMnAsO6", "space_group": "P312", "property": "electric field gradients and quadrupole couplings", "method": {"name": "r²SCAN+U (U = 1.7 eV on Mn)", "program": "dft", "known_error": "In our tests on 74 crystals, none a known magnet or with a U, 83 quadrupole couplings lay typically 10% from the measured ones, but small ones can be far off, and in four salts with nearly degenerate d orbitals Fe's Mössbauer splittings were mostly 1.6 to 3 times too large."}, "notes": ["The gradients are for atoms at rest. Vzz is the tensor's principal value of largest size. A coupling is the size of eQVzz/h, for the isotope's tabulated quadrupole moment Q (Stone, IAEA, INDC(NDS)-0833, 2021).", "The gradients are those of the magnetic state, whose order, uneven filling of the orbitals or slight distortion can give a site a gradient or an asymmetry that the structure's symmetry forbids. Where it makes a site's atoms differ, the largest is given. An NQR line leaves out the hyperfine field of that order, which would split it.", "The remaining notes are on the crystal's structure and ground state.", "r²SCAN+U can choose the wrong magnetic order, or give one to a crystal that really has none."], "caution": "Some of these results are doubtful; see the notes after them.", "values": {"sites": {"Ba": {"Vzz_1e21_V_per_m2": -17.6, "asymmetry": 0.0, "isotope": "137Ba", "quadrupole_coupling_size_MHz": 100, "highest_NQR_line_MHz": 50.2}, "Mn": {"Vzz_1e21_V_per_m2": -1.84, "asymmetry": 0.0, "isotope": "55Mn", "quadrupole_coupling_size_MHz": 14.7, "highest_NQR_line_MHz": 4.4}, "As": {"Vzz_1e21_V_per_m2": 0.23, "asymmetry": 0.0, "Vzz_axis": "along c", "isotope": "75As", "quadrupole_coupling_size_MHz": 1.75, "highest_NQR_line_MHz": 0.877}, "O": {"Vzz_1e21_V_per_m2": 7.42, "asymmetry": 0.8, "isotope": "17O", "quadrupole_coupling_size_MHz": 4.59, "highest_NQR_line_MHz": 1.26}}}, "structure": {"cell": {"a": 4.936, "c": 5.832}, "sites": [["Ba", "1a", 0, 0, 0], ["Mn", "1d", "1/3", "2/3", 0.5], ["As", "1f", "2/3", "1/3", 0.5], ["O", "6l", 0.394, 0.0072, 0.3193]], "relaxed_in": "r²SCAN+U (U = 1.7 eV on Mn)", "starting_structure": "a calculated one from the Alexandria database"}, "ground_state": {"method": "r²SCAN+U", "program": "dft", "energy_above_hull_meV_per_atom": 121, "magnetic_order": "ferromagnetic"}, "notes_on_the_results": {"notes": ["By Löwdin's projections, As's p orbital along the axis of Vzz holds 0.65 electrons, and the two across it 0.67 each on average. These counts move charge from anions to cations, so they compare only between sites with like neighbours, and to about 0.03 electron. In our tests an imbalance of under 0.2 electron followed the gradient poorly.", "At Ba, Mn and O, a coarser mesh of k-points may change the gradient by up to a quarter, or by 0.04 × 10²¹ V/m² where it is small.", "The remaining notes are on the crystal's structure and ground state.", "The Mn ions lie on a symmetry axis and, by a rough count from the net moment, may have their d level partly filled, and no run started from a Jahn–Teller distortion that alternates from ion to ion. So r²SCAN+U could have missed a gap that needs such a distortion, or an order of the orbitals or charges.", "The electrons with a U may settle in several states, and this is the lowest that a search found in this cell.", "The crystal comes out as a metal with its U, which suits insulators: a U favours moments, and an order of charges or orbitals that would open a gap can be missed."]}, "run_times": {"this_property": ["r²SCAN+U single point with electric field gradients, 2 runs (9 atoms, spin-polarised): 42 s (1,859 k-points) and 68 s (4,046 k-points) on 16 vCPUs (AMD EPYC).", "r²SCAN+U single point (9 atoms, 10×10×10 k-mesh, spin-polarised): 32 s on 16 vCPUs (AMD EPYC).", "Together these used 38 vCPU-minutes."]}}